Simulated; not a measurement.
{"formula": "LiMnPO4", "space_group": "Pnma", "property": "magnetocrystalline anisotropy and orbital moments", "method": {"name": "r²SCAN with spin–orbit coupling, in the projected form, by second variation, without the spins' canting", "program": "dft", "known_error": "On insulators with first-row d³ or high-spin d⁵ ions in our tests, it missed the measured anisotropy by up to 0.35 meV per magnetic atom. On eight of those in the DFT code, second variation missed by up to 0.13 meV, which was half of that crystal's measured value, and gave the wrong sign for one with a tiny anisotropy. r²SCAN has no unique form for spins that can tilt. On 60 random magnets with small cells, in the DFT code but with older PAW data and coarser k-meshes, the spin–orbit part in its multicollinear form, which we trust less, differed from the projected form's by a median of 21%, and had the other sign for 6."}, "notes": ["In the calculated order, spins are opposed in all of the Mn–Mn pairs at 3.91 Å and in none at 4.73 Å. The real crystal's pattern can be another.", "Spin–orbit coupling is added to the collinear state by second variation. In r²SCAN the spin moments within atomic spheres are Mn ±4.22 μB. This calculation leaves out the U, so its moments and gap differ from the ground state's. Without spin–orbit coupling, and on a rough k-mesh, the gap is about 3.6 eV.", "The anisotropy is for 0 K, and includes the dipolar energy. We haven't tested the orbital moments against measurements.", "The remaining notes are on the crystal's structure and ground state.", "In our tests on oxides of divalent Mn or Ni, the gap in r²SCAN with a U was mostly too narrow, by up to 1.8 eV.", "r²SCAN+U can choose the wrong magnetic order, or give one to a crystal that really has none."], "caution": "Some of these results are doubtful; see the notes after them.", "values": {"anisotropy_constant_MJ_per_m3": 0.056, "anisotropy_energy_meV_per_magnetic_atom": 0.026, "easy_axis": "a", "hard_axis": "b", "direction_is_clear_of_the_known_error": false, "orbital_moments_μB": {"spins along a": {"Mn": 0.002}, "spins along c": {"Mn": 0.002}}}, "structure": {"cell": {"a": 10.44, "b": 6.105, "c": 4.728}, "sites": [["Li", "4a", 0, 0, 0], ["Mn", "4c", 0.2192, 0.25, 0.47], ["P", "4c", 0.4091, 0.25, 0.9087], ["O", "4c", 0.046, 0.25, 0.7141], ["O", "4c", 0.4054, 0.25, 0.2311], ["O", "8d", 0.1603, 0.549, 0.2762]], "relaxed_in": "r²SCAN+U (U = 1.7 eV on Mn)", "starting_structure": "a measured one from the Crystallography Open Database"}, "measured": ["The measured direction of the moments is along the 10.5 Å axis, at 5 K, by neutron diffraction, on a single crystal (Li et al., arXiv:0904.2580, 2009).", "A measured direction is that of the real order, which may not be the calculated one, and can change with temperature."], "ground_state": {"method": "r²SCAN+U", "program": "dft", "energy_above_hull_meV_per_atom": 0, "magnetic_order": "antiferromagnetic"}, "notes_on_the_results": {"notes": ["The easiest direction comes out as a. Spins along c cost 0.0263 meV per magnetic atom more, and along b, the hardest, 0.0746. The barrier between the first two is K = 0.056 MJ/m³. K is less than semilocal functionals usually miss by in an insulator, so which direction is easier isn't settled.", "In meV per magnetic atom, the energy along c less that along a is made of +0.0108 from spin–orbit coupling in second variation and +0.0155 from the dipolar fields between the atoms (without a sample's shape). Half the change in each element's spin–orbit energy is Li +0.0000, Mn +0.0158, P −0.0008, O −0.0036. That splits what two elements cause together equally between them, and would add up to the first part if second order were exact.", "Orbital moments are means over a site's atoms, projected on orthogonalised (Löwdin) atomic orbitals, in second variation, and positive where parallel to the atom's spin.", "The dipolar part is summed over the spin density of the run without spin–orbit coupling. It leaves out each atom's field on itself, taking an atom to be all the points that lie nearest to it. With touching spheres as the atoms, it would be +0.0082 meV per magnetic atom, in place of +0.0155.", "In its projected form, r²SCAN sees the spin density only along the direction that is being tested, so a tilt of the spins away from that direction has no exchange field. Symmetry lets the spins cant when they lie along some of these directions. The projected form leaves out the energy of that canting, which can exceed the whole anisotropy, and reverse its sign. Second variation in the multicollinear form, which includes canting but can also give an ion a false anisotropy, above all one of spin ½, would make the whole energy along c less that along a +0.0343 meV per magnetic atom, in place of +0.0263.", "The finest k-mesh has 256 points, with a smearing of 0.05 eV. The directions are compared by their free energies at that smearing. The PAW data and the cutoff, of 594 eV, are the defaults of the DFT code."]}, "run_times": {"this_property": ["r²SCAN single point (28 atoms, 32 k-points, spin-polarised): 24 s on 4 vCPUs (Intel Xeon).", "NumPy and SciPy, dipolar sum over the spin density: 22 s on 4 vCPUs (Intel Xeon).", "r²SCAN single point with force-theorem magnetic anisotropy, continued from the converged state, 3 runs (28 atoms, 32 k-points, spin-polarised): from 63 s to 4.1 min (256-point k-mesh for the non-self-consistent bands) on 4 vCPUs (Intel Xeon), summing to 8.3 min.", "Together these used 36 vCPU-minutes."]}}